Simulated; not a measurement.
{"guest": "P", "face": "Al₃Ti(110)", "about": "P on the face and between the atoms under it. That bears on whether it gathers at the face of a growing film of Al3Ti, or is buried in it. The face was cut from the crystal with a = 3.83, c = 8.61 Å, with Al outermost.", "coverage": "1 P atom in the cell, or 1.4 on each nm²", "method": "Plane-wave PAW DFT in VASP 6.6.1, with its usual datasets at 450 eV. rev-vdW-DF2 made the structures, from the proposals of the learned potential PET-MAD. RPBE, BEEF-vdW and r²SCAN+rVV10 are single points on those, with all lengths scaled to each one's own lattice. The face is an ideal one, in a small cell with no other defect, and energies are electronic unless they say otherwise. The slab is Al42Ti12, 10.8 Å thick with its lowest 18 atoms held, in a cell of 0.70 nm² by 24.3 Å. Its k-mesh is 3×3 for structures and 4×4 shifted for energies, which are extrapolated from a Gaussian smearing of 0.2 eV, and have a dipole correction. The slab's runs have no spin, and each state was tested for a magnet from one start in rev-vdW-DF2. Against rev-vdW-DF2's, lengths are +1.0% in RPBE, +0.1% in BEEF-vdW, -0.4% in r²SCAN+rVV10. A depth is measured from the surface that a ball of radius 4 Å traces as it rolls over the film's nuclei. An atom is on the face where that is negative, shallow down to 2.15 Å, and deep from there to 5 Å.", "search": "PET-MAD relaxed 122 starts of the atom, on the face and under it, and found 8 minima that leave the other atoms on their sites. DFT relaxed the lowest few of each zone, and also started in up to three shallow holes where PET-MAD has no minimum. A zone's state is the lowest that ended there. Any structure in which whole planes of the film had slid was set aside, even if lower, since these values are for the unfaulted film. PET-MAD then tried 33 bands between near minima, and 48 pushes of the atom. A top is the highest saddle that DFT converged on the lowest route that was found between two states, and was followed down on both sides. A route may begin at any site on the face whose depth is less than −0.8 Å, since moves along the face are taken to be easier. A lower state or route may exist, and a hop this near the face needn't have the bulk's barrier. Last, as a test, each buried state with a film atom over 0.6 Å off its clean site was shaken at random, by about 0.08 Å an atom, and relaxed again. One such shake can miss an unstable state.", "known_errors": ["Our check against measurements, mostly quoted ones, had only lone atoms in pure metals, with no halogen and only two on a lattice site. It added the interstitials' zero-point energies. For the deepest H's energy against the enthalpy of solution in the bulk, in 14 cases (H), rev-vdW-DF2 was off by a mean 0.11 eV (24% of their mean size), and by 21% in the changes between them, which met our mark. The first figure is 42% in RPBE, 52% in BEEF-vdW and 23% in r²SCAN+rVV10. For the face's state against the deepest, beside the enthalpy of segregation, in 15 cases (C, S, Si and H), rev-vdW-DF2 was off by a mean 0.29 eV (23% of their mean size), and by 56% in the changes between them, which missed our mark. The first figure is 25% in RPBE, 25% in BEEF-vdW and 30% in r²SCAN+rVV10. Those on a lattice site were off by 0.70 eV (50%) and 0.75 eV (79%), against measurements that we had marked beforehand as weak.", "For the barriers against measured ones, most of which are of diffusion in the bulk and were set beside the inner hop's, in 15 cases (C, H, N and O), rev-vdW-DF2 was off by a mean 0.24 eV (18% of their mean size), and by 34% in the changes between them, which missed our mark. The first figure is 17% in RPBE, 19% in BEEF-vdW and 19% in r²SCAN+rVV10.", "In random samples, the differences between a case's states and tops moved by a mean 0.01 eV (1% of their mean size) and at most 0.10 eV, in 174 cases, with two more k-points each way in rev-vdW-DF2. Lone atoms' formation energies then moved by a mean 0.01 eV (1% of their mean size) and at most 0.14 eV, in 171 cases. The Bader charges' grid wasn't tested.", "Our DFT code, a second code with its own datasets, differed on the energies between states and tops by a mean 0.02 eV (1% of their mean size) and at most 0.14 eV, in 122 cases, and in r²SCAN+rVV10 by a mean 0.02 eV (1% of their mean size) and at most 0.15 eV, in 122 cases. It didn't repeat the formation energies.", "On lattice sites, a larger slab moved those differences in rev-vdW-DF2 by a mean 0.11 eV (13% of their mean size) and at most 0.53 eV, in 18 cases, and the formation energies by a mean 0.09 eV (5% of their mean size) and at most 0.59 eV, in 20 cases.", "Between the atoms, a larger slab moved those differences in rev-vdW-DF2 by a mean 0.08 eV (4% of their mean size) and at most 0.37 eV, in 9 cases, and the formation energies by a mean 0.05 eV (4% of their mean size) and at most 0.20 eV, in 9 cases.", "With three times the starts, on the same potential, 1 of 119 states and 1 of 15 tops were new or over 0.05 eV lower."], "states": {"on the face": {"formation_energy_eV": {"from": "PH3 less 3/2 H2, in the gas", "rev-vdW-DF2": -1.05, "RPBE": -0.69, "BEEF-vdW": -0.95, "r²SCAN+rVV10": -0.92, "range": "0.36 eV, 40% of their mean size", "signs": "agree"}, "in_rev-vdW-DF2": {"depth_Å": -1.93, "height_over_the_clean_face's_outermost_atoms_Å": 1.19, "nearest_neighbours_Å": {"Al": [2.33, 2.33], "Ti": [2.48]}, "bader_charge_e": -1.59, "largest_move_of_a_film_atom_Å": 0.28, "strain_energy_of_the_film_without_its_guests_on_the_structures_mesh_eV": 0.35, "wavenumbers_cm-1": "178 231 302", "it_and_its_neighbours_Å": "P 0.00 0.00 1.19; Al 0.63 1.98 0.15; Al -2.00 0.59 0.15; Ti 0.40 -0.76 -1.13"}}, "shallow": {"formation_energy_eV": {"from": "PH3 less 3/2 H2, in the gas", "rev-vdW-DF2": 0.65, "RPBE": 1.17, "BEEF-vdW": 0.88, "r²SCAN+rVV10": 0.87, "range": "0.52 eV, 58% of their mean size", "signs": "agree"}, "energy_over_that_on_the_face_eV": {"rev-vdW-DF2": 1.7, "RPBE": 1.86, "BEEF-vdW": 1.83, "r²SCAN+rVV10": 1.79, "range": "0.16 eV, 9% of their mean size", "signs": "agree"}, "in_rev-vdW-DF2": {"depth_Å": 0.44, "height_over_the_clean_face's_outermost_atoms_Å": -1.31, "nearest_neighbours_Å": {"Al": [2.25, 2.46, 2.46, 2.51, 2.51], "Ti": [2.63, 2.64, 2.64]}, "bader_charge_e": -2.53, "largest_move_of_a_film_atom_Å": 1.37, "strain_energy_of_the_film_without_its_guests_on_the_structures_mesh_eV": 2.83, "wavenumbers_cm-1": "238 266 354", "it_and_its_neighbours_Å": "P 0.00 0.00 -1.31; Al 1.02 -1.94 -0.77; Al 0.58 1.95 -2.69; Al -1.94 0.61 -2.69; Al -1.91 0.73 0.14; Al 0.47 1.99 0.14; Ti 0.39 -0.74 -3.80; Ti 2.61 0.35 -1.25; Ti -1.76 -1.96 -1.25"}}, "deep": {"formation_energy_eV": {"from": "PH3 less 3/2 H2, in the gas", "rev-vdW-DF2": 0.95, "RPBE": 1.47, "BEEF-vdW": 1.2, "r²SCAN+rVV10": 1.12, "range": "0.52 eV, 44% of their mean size", "signs": "agree"}, "energy_over_that_on_the_face_eV": {"rev-vdW-DF2": 2.0, "RPBE": 2.16, "BEEF-vdW": 2.15, "r²SCAN+rVV10": 2.04, "range": "0.16 eV, 8% of their mean size", "signs": "agree"}, "in_rev-vdW-DF2": {"depth_Å": 3.33, "height_over_the_clean_face's_outermost_atoms_Å": -3.91, "nearest_neighbours_Å": {"Al": [2.28, 2.39, 2.39, 2.41, 2.41], "Ti": [2.72, 2.77, 2.77]}, "bader_charge_e": -2.81, "largest_move_of_a_film_atom_Å": 1.12, "strain_energy_of_the_film_without_its_guests_on_the_structures_mesh_eV": 2.72, "wavenumbers_cm-1": "277 290 334", "it_and_its_neighbours_Å": "P 0.00 0.00 -3.91; Al -1.07 2.02 -3.93; Al -0.77 -1.70 -2.41; Al 1.84 -0.32 -2.41; Al -0.77 -1.67 -5.45; Al 1.82 -0.30 -5.45; Ti -0.53 1.00 -1.43; Ti 1.70 2.19 -3.96; Ti -2.77 -0.17 -3.96"}}}, "barriers": {"rates": "By transition-state theory for one atom, at kT/h over the highest in free energy of the top and the two states, with no tunnelling or count of equivalent paths. Only that atom vibrates, harmonically and as in rev-vdW-DF2, with modes under 50 cm⁻¹ raised to that. At a top it has the two modes across its own motion.", "°C": [200, 300, 400], "from the face to the shallow state": {"route": "PET-MAD's route has 3 saddles, of which DFT tried the highest 1. DFT tried the tops of 3 routes.", "inward": {"barrier_eV": {"rev-vdW-DF2": 1.87, "RPBE": 2.05, "BEEF-vdW": 2.02, "r²SCAN+rVV10": 2.02, "range": "0.18 eV, 9% of their mean size"}, "rev-vdW-DF2_zero_point_change_to_the_top_eV": -0.01, "rev-vdW-DF2_prefactor_at_300_°C_per_s": "3.6e+12", "log10_rate_constant_per_s": {"rev-vdW-DF2": [-7.4, -3.9, -1.4], "RPBE": [-9.2, -5.4, -2.8], "BEEF-vdW": [-8.9, -5.2, -2.5], "r²SCAN+rVV10": [-9.0, -5.2, -2.5], "range": [1.8, 1.5, 1.4]}}, "outward": {"no_single_barrier_or_rate": "On PET-MAD the route passes a minimum 1.6 eV under this state, at a depth of -0.7 Å, from which it has to climb 0.7 eV. If it is that deep, it would hold the atom, and the top's height wouldn't give the time that this way takes.", "top_over_this_state_eV": {"rev-vdW-DF2": 0.18, "RPBE": 0.2, "BEEF-vdW": 0.19, "r²SCAN+rVV10": 0.24, "range": "0.06 eV, 30% of their mean size"}}, "top_in_rev-vdW-DF2": {"depth_Å": 0.49, "height_over_the_clean_face's_outermost_atoms_Å": -1.09, "nearest_neighbours_Å": {"Al": [2.3, 2.31, 2.44, 2.48, 2.5], "Ti": [2.68, 2.69]}, "bader_charge_e": -2.52, "largest_move_of_a_film_atom_Å": 0.94, "strain_energy_of_the_film_without_its_guests_on_the_structures_mesh_eV": 2.56, "wavenumbers_cm-1": "277 329", "it_and_its_neighbours_Å": "P 0.00 0.00 -1.09; Al 1.39 -1.83 -0.97; Al -1.45 0.08 -2.89; Al 1.28 1.59 0.25; Al -1.66 0.59 0.66; Al 1.26 1.45 -2.70; Ti -1.27 -2.36 -1.27; Ti -0.95 2.51 -1.23"}, "minima_on_its_two_sides_in_rev-vdW-DF2": {"outer": {"is": "with one of the film's atoms moved by over 1.5 Å", "depth_Å": -0.59, "eV_against_the_top_on_the_structures_mesh": -1.71}, "inner": {"is": "shallow", "depth_Å": 0.44, "eV_against_the_top_on_the_structures_mesh": -0.17}}}, "from the shallow state to the deep state": {"route": "PET-MAD's route has 4 saddles, of which DFT tried the highest 4.", "inward": {"no_single_barrier_or_rate": "In rev-vdW-DF2 on the structures' mesh, the route passes a minimum 1.63 eV under this state, at a depth of 1.8 Å, from which it has to climb 2.21 eV. That minimum would hold the atom, and the top's height wouldn't give the time that this way takes.", "top_over_this_state_eV": {"rev-vdW-DF2": 0.61, "RPBE": 0.61, "BEEF-vdW": 0.67, "r²SCAN+rVV10": 0.72, "range": "0.11 eV, 17% of their mean size"}}, "outward": {"no_single_barrier_or_rate": "In rev-vdW-DF2 on the structures' mesh, the route passes a minimum 1.60 eV under this state, at a depth of 2.3 Å, from which it has to climb 1.79 eV. That minimum would hold the atom, and the top's height wouldn't give the time that this way takes.", "top_over_this_state_eV": {"rev-vdW-DF2": 0.31, "RPBE": 0.31, "BEEF-vdW": 0.35, "r²SCAN+rVV10": 0.47, "range": "0.16 eV, 44% of their mean size"}}, "top_in_rev-vdW-DF2": {"depth_Å": 3.21, "height_over_the_clean_face's_outermost_atoms_Å": -3.49, "nearest_neighbours_Å": {"Al": [2.24, 2.34, 2.36, 2.37, 2.67], "Ti": [2.59, 2.64, 2.68]}, "bader_charge_e": -2.58, "largest_move_of_a_film_atom_Å": 0.97, "strain_energy_of_the_film_without_its_guests_on_the_structures_mesh_eV": 2.79, "wavenumbers_cm-1": "279 328", "it_and_its_neighbours_Å": "P 0.00 0.00 -3.49; Al -0.88 -1.19 -1.81; Al -0.67 -0.91 -5.54; Al 2.05 0.45 -2.41; Al -0.59 2.22 -4.05; Ti 1.56 -2.02 -3.94; Ti -0.42 1.55 -1.39; Al 1.83 0.49 -5.38; Ti -2.62 0.39 -3.90"}, "minima_on_its_two_sides_in_rev-vdW-DF2": {"outer": {"is": "with one of the film's atoms moved by over 1.5 Å", "depth_Å": 2.31, "eV_against_the_top_on_the_structures_mesh": -1.89}, "inner": {"is": "deep", "depth_Å": 3.33, "eV_against_the_top_on_the_structures_mesh": -0.29}}}}, "doubts": ["Some of these results are doubtful; see the notes after them."], "notes_on_the_results": {"doubts": ["The shallow state has one of the film's atoms 1.4 Å off its site, so its energy includes that rearrangement.", "The shallow state isn't the lowest that was found. A structure with one of the film's atoms moved by over 1.5 Å lies 1.63 eV lower, in rev-vdW-DF2 on the structures' mesh, and such structures weren't sought for themselves.", "The deep state isn't the lowest that was found. A structure with one of the film's atoms moved by over 1.5 Å lies 1.60 eV lower, in rev-vdW-DF2 on the structures' mesh, and such structures weren't sought for themselves."]}, "run_times": ["rev-vdW-DF2 single points on a crystal at several volumes in VASP (4 atoms): 546 s on 16 vCPUs (AMD EPYC).", "RPBE single points on a crystal at several volumes in VASP (4 atoms): 60 s on 16 vCPUs (AMD EPYC).", "BEEF-vdW single points on a crystal at several volumes in VASP (4 atoms): 553 s on 16 vCPUs (AMD EPYC).", "r²SCAN+rVV10 single points on a crystal at several volumes in VASP (4 atoms): 242 s on 16 vCPUs (AMD EPYC).", "a search with the learned potential PET-MAD, 6 runs (54 to 55 atoms): 22 to 1,883 s each on 16 vCPUs (AMD EPYC).", "rev-vdW-DF2 relaxation of a slab in VASP, with the learned potential PET-MAD choosing the steps, 12 runs (54 to 55 atoms): 315 to 1,663 s each on 16 vCPUs (AMD EPYC, Intel Xeon).", "rev-vdW-DF2 single point on a slab in VASP, with Bader's charges by critic2, 6 runs (54 to 55 atoms): 394 to 1,061 s each on 16 vCPUs (AMD EPYC).", "RPBE, BEEF-vdW and r²SCAN+rVV10 single points on a slab in VASP, 6 runs (54 to 55 atoms): 2,201 to 3,867 s each on 16 vCPUs (AMD EPYC).", "rev-vdW-DF2 test for spin in VASP (54 atoms): 953 s on 16 vCPUs (AMD EPYC).", "rev-vdW-DF2 test for spin, force constants of a guest, and single point without it in VASP, 4 runs (55 atoms): 1,594 to 6,421 s each on 16 vCPUs (AMD EPYC, Intel Xeon).", "rev-vdW-DF2 search for a saddle in VASP, with the learned potential PET-MAD choosing the steps, 9 runs (55 atoms): 771 to 1,436 s each on 16 vCPUs (AMD EPYC, Intel Xeon).", "rev-vdW-DF2 relaxations from a saddle's two sides in VASP, with the learned potential PET-MAD choosing the steps, 4 runs (55 atoms): 1,665 to 2,556 s each on 16 vCPUs (AMD EPYC, Intel Xeon).", "rev-vdW-DF2 test for spin, force constants of a guest, and single point without it in VASP (55 atoms): 4,417 s on 32 vCPUs (AMD EPYC).", "rev-vdW-DF2 relaxation of a molecule, and its single points in four functionals, in VASP, 2 runs (2 to 4 atoms): 132 to 197 s each on 16 vCPUs (AMD EPYC)."]}